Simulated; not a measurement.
{"formula": "P2N6H10S", "space_group": "P2_1/c", "property": "point defect", "of": {"defect": "interstitial Cu"}, "method": {"name": "r²SCAN+rVV10 supercell at one k-point, searched from several starting structures in PBEsol, corrected for its size, and set against HSE06's band edges", "program": "VASP 6.6.1, with our DFT code for the band edges and the permittivity, and pydefect 0.10.1 for the correction"}, "notes": ["Charges from +3 to −1 were calculated, in a supercell of 152 atoms whose images lie 11.7 Å apart. There, at one mean-value k-point, away from Γ, VASP relaxed 13 defect structures with PBEsol, and then, with r²SCAN+rVV10, the best at each charge that the defect held. A relaxation stops, often at its first step in the second functional, once it is predicted to gain under 4 meV more in the first or 8 meV in the second, and that gain is counted. One that runs out of steps may have up to 50 meV left. The size correction (after Kumagai and Oba) uses a static permittivity of 4.4 to 6.3 by axis.", "Each charge's spin was chosen at a k-point that splits degenerate levels, and in PBEsol unless another came close there, so a higher one may be the true one. Only its likeliest places were calculated, so a lower one may have been missed. Only the nearest neighbours are listed, so longer bonds may be left out.", "The remaining notes are on the crystal's structure and ground state.", "In a crystal of molecules, the gap in r²SCAN+rVV10 was typically 35 to 45% narrower than by G₀W₀ in our tests."], "caution": "Some of these results are doubtful; see the notes after them.", "structure": {"cell": {"a": 9.954, "b": 7.555, "c": 9.862, "beta": 107.38}, "sites": [["P", "4e", 0.1345, 0.0851, 0.2152], ["P", "4e", 0.3074, 0.6985, 0.6583], ["N", "4e", 0.0125, 0.5631, 0.2424], ["N", "4e", 0.0803, 0.2203, 0.0761], ["N", "4e", 0.1689, 0.6159, 0.6813], ["N", "4e", 0.2995, 0.5895, 0.1267], ["N", "4e", 0.339, 0.6026, 0.523], ["N", "4e", 0.4389, 0.6881, 0.8076], ["H", "4e", -0.0053, 0.1758, -0.0031], ["H", "4e", 0.0186, 0.0389, 0.6769], ["H", "4e", 0.0581, 0.6766, 0.2208], ["H", "4e", 0.1569, 0.242, 0.5329], ["H", "4e", 0.2691, 0.542, 0.0261], ["H", "4e", 0.263, 0.5242, 0.4601], ["H", "4e", 0.2971, 0.4998, 0.2027], ["H", "4e", 0.3993, 0.6631, 0.4693], ["H", "4e", 0.4516, 0.5649, 0.8517], ["H", "4e", 0.4687, 0.2347, 0.7032], ["S", "4e", 0.2975, 0.2078, 0.3538]], "relaxed_in": "r²SCAN+rVV10", "starting_structure": "a calculated one from the Materials Project"}, "values": {"stable_charges": null, "transition_levels": null, "formation_energy_with_fermi_level_at_valence_band_top_eV": null, "formation_energy_with_fermi_level_in_mid_gap_eV": null}, "ground_state": {"method": "r²SCAN+rVV10", "program": "our DFT code", "energy_above_hull_meV_per_atom": 0, "magnetic_order": "none"}, "notes_on_the_results": {"notes": ["The band edges are HSE06's, by our DFT code, 5.7 eV apart. Aligned by the mean electrostatic potential, HSE06's valence-band top lies 0.50 eV below r²SCAN+rVV10's, and its conduction-band bottom 0.39 eV above r²SCAN+rVV10's, whose gap is 4.76 eV with the supercell's settings. Unless it is said below, a deep level stays put while those edges move, so its depth changes by that edge's shift.", "The defect's levels aren't settled, since at a charge of −1 a run didn't finish or didn't settle.", "The study goes on without counting those runs of the defect, so none of the numbers below is settled. That leaves no calculated state at a charge of −1, though one there may be stable. It may lie far lower, so any formation energy below may be far too high, and any charge beyond those that were calculated is a guess. The perfect crystal itself may gain by the distortion that one of the defect's states sets off. As the Fermi level rises through the gap, the defect's charge goes from +1 to 0. (+1/0) lies 4.19 eV above the valence-band top and 1.46 eV below the conduction-band bottom.", "At a charge of +1, it has 1 N at 2.14 Å, 2 H at 2.21 to 2.50 Å and 2 S at 2.21 to 2.26 Å, and 2 H atoms have moved 1.2 to 1.3 Å away from it. At a charge of 0, with one unpaired electron and 88% of the atoms' spin on one S, one P and one N, it has 5 H at 2.08 to 2.89 Å, 1 N at 2.17 Å, 2 S at 2.17 to 2.31 Å and 1 P at 2.92 Å, and 2 H atoms have moved 0.6 to 0.8 Å away from it.", "Formation energy, not settled: 2.76 eV with the Fermi level in mid-gap (−0.06 eV at the valence-band top and 4.13 eV at the conduction-band bottom), with a chemical potential, counted from the element at 0 K, of −0.76 eV for Cu, in equilibrium with elemental P, solid P₃N₉H₁₂ from the Materials Project, solid PN₃H₆S from the Materials Project, solid (NH₄)₂S from OQMD and solid CuP₁₀ from the Materials Project. By these energies the crystal can't form from H₂ and N₂ at 1000 K and 1 bar (−0.71 eV for H and −1.03 eV for N), so the growth that needs the least of those gases is taken, whether or not it is the best. Where the energy is below zero, the defect would form until it had moved the Fermi level.", "At a charge of 0 the defect can capture a hole from the valence-band top, which frees 4.19 eV. Its luminescence isn't settled, since its levels aren't, so these numbers are only for information. The atoms then move, by 6.2 amu^½ Å in mass-weighted distance, and give 2.36 eV to phonons, so the emission peaks at 1.83 eV. Of that relaxation, 0.25 eV is the correction for the cell's size, mostly for the ions' polarisation beyond it. The motion and its forces are only those within the cell. By the forces that set off that motion, the phonons' mean energy is 56 meV, and so the Huang–Rhys factor is 42. That makes the band 0.86 eV wide at half its height in the cold, and 0.96 eV at 300 K. The two states' parabolas cross 0.35 eV up, which is the classical barrier to capture without light. Any error in HSE06's gap passes into these energies.", "At a charge of −1 at least one starting structure didn't settle, or rearranged the whole cell, and is left out. Where Cu has a partly filled d or f shell, its levels are less sure, since r²SCAN misplaces such a shell."], "on_the_method": {"known_error": "This sort of defect wasn't checked systematically, but donors' levels deeper than 0.1 eV were 0.4 eV from measured ones on average, and anion vacancies' 0.6 eV; formation energies were 0.5 eV off for Schottky and Frenkel pairs, nearly all in halides, and a like calculation of neutral oxygen vacancies was 0.8 eV off."}}, "run_times": {"this_property": ["Our DFT code, r²SCAN single point, 2 runs (76 atoms): 9 s (18 k-points) and 29 s (60 k-points) on 16 vCPUs (Intel Xeon).", "Our DFT code, r²SCAN single point with band energies, 3 runs (76 atoms): from 8 s (18 k-points, bands at 5 k-points) to 42 s (18 k-points, bands at 68 k-points) on 16 vCPUs, summing to 73 s.", "Our DFT code, HSE06 single point (76 atoms, 8 k-points): 89 s on 32 vCPUs (Intel Xeon).", "Our DFT code, r²SCAN DFPT Γ-point phonons, permittivity and Born charges with their ground state (76 atoms, 18 k-points, further k-points of its own for the field's response): 4.8 min on 16 vCPUs (Intel Xeon).", "pydefect, finite-size charge corrections, 24 runs: 2 to 4 s each on 4 vCPUs, summing to 56 s.", "Its runs, timed or not, include those on the perfect crystal, and any on an element, but not those behind its hull of competing phases."]}}